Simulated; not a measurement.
{"formula": "TlAmTe2", "space_group": "R-3m", "property": "magnetic ground state among collinear orders", "method": {"name": "r²SCAN+rVV10", "program": "dft", "known_error": "On compounds of Ce, Yb and the actinides in our tests, it told rightly whether a magnet has a net moment or is an antiferromagnet in 29 of 41, and gave moments to 30 of 43 that have no magnetic order."}, "notes": ["The moments are spins alone, and a site's is that within a sphere whose radius is about 0.4 of its atom's shortest bond.", "The values with spin–orbit coupling rest on a further run, with no atom moved and the spins started along c. All the others leave it out.", "Nearly all the compounds of Am from which the hull is built are copies of like elements' compounds, so a missing competing phase is likelier than usual.", "A partly filled 5f shell has several states in r²SCAN, and a calculation can end in one that is up to 0.1 eV per atom above the lowest, with another gap and another ranking of the magnetic orders. In our tests, r²SCAN's volumes for metals with moments on americium ran from 4 to 15% too large. In our tests against measurement, r²SCAN bound trivalent americium too weakly, by about 0.8 eV for each Am atom, and tetravalent by 0.4. So it can make americium divalent where it really isn't.", "The moments on americium are the spins alone, without the orbital moment. In trivalent americium, the usual kind, the orbital moment cancels the spin, so americium may really have no moment.", "DFT can miss strong correlation in the 5f bands of americium, so the real states at the Fermi level may be quite different.", "r²SCAN+rVV10 can give a metal moments that are too large, or that the real one lacks, and can choose the wrong order."], "caution": "Some of these results are doubtful; see the notes after them.", "values": {"magnetic_order": "antiferromagnetic", "kind_of_order_is_decided_in_this_method": true, "net_moment_μB_per_formula_unit": 0.0, "site_moments_μB": {"Am": [6.26, -6.26], "Te": [0.16, -0.16]}, "with_spin_orbit": {"sizes_of_spin_moments_μB": {"Am": 6.03, "Te": 0.13}}, "without_it_on_the_same_k_points": {"sizes_of_spin_moments_μB": {"Am": 6.26, "Te": 0.16}}, "list_of_orders": [{"order": "the ground state's order (spins opposed in none of the Am–Am pairs at 4.53 Å and all at 8.35 Å)", "energy_meV_per_magnetic_atom": -9.9}, {"order": "parallel spins", "energy_meV_per_magnetic_atom": 0}, {"order": "spins opposed in 2/3 of the Am–Am pairs at 4.53 Å and 1/3 at 8.35 Å", "energy_meV_per_magnetic_atom": 65}, {"order": "spins opposed in 2/3 of the Am–Am pairs at 4.53 Å and 2/3 at 8.35 Å", "energy_meV_per_magnetic_atom": 68}]}, "structure": {"cell": {"a": 4.528, "c": 23.761}, "sites": [["Tl", "3a", 0, 0, 0], ["Am", "3b", 0, 0, 0.5], ["Te", "6c", 0, 0, 0.24]], "relaxed_in": "r²SCAN+rVV10", "starting_structure": "a guess, made by putting other elements into another crystal's structure, with its cell estimated from like compounds, by learned potentials and a fit to DFT's volumes"}, "ground_state": {"method": "r²SCAN+rVV10", "program": "dft", "energy_above_hull_meV_per_atom": 12}, "notes_on_the_results": {"notes": ["By their coarse meshes of k-points, the list's energies can be several meV off.", "Spins are parallel out to 7.84 Å, and opposed in all of the Am–Am pairs at 8.34 Å and in none at 9.06 Å. The spins form alternating (001) layers, 7.9 Å apart.", "This is the lowest state found from eight collinear starts. The list's distances and energies, per Am, are from rougher runs with fewer k-points, on the structure relaxed from parallel spins. With the two compared states relaxed and with the full k-points, this state lies 8.3 meV per Am below parallel spins."]}}